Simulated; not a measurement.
{"formula": "CsPb2IF4", "space_group": "P4/mmm", "property": "relaxed structure and formation energy", "method": {"name": "r²SCAN", "program": "dft", "known_error": "On oxides and halides in our tests, it missed measured formation enthalpies by 0.07 eV per atom and volumes by 1% on average. Its competing phases and elements may have used any of our builds. Put on one zero, their energies agreed within 0.13 meV per atom in nine of ten, but about one magnetic run in fifty ended in another state."}, "notes": ["A learned potential took the relaxation's first steps, and DFT finished it. No distortion of lower symmetry was looked for, except any that an order of spins or orbitals brings, so the crystal may be unstable against one.", "The values with spin–orbit coupling rest on a further run, with no atom moved. All the others leave it out. In our tests on four compounds of Pb, formation energies lay 0.12 eV per atom below measured enthalpies on average without the coupling, and 0.03 below with it.", "The hull is built from a list of measured and predicted phases of these elements, in the same method. Most of those were relaxed by a learned potential and then loosely by DFT, which in a few left the potential's cell as it was.", "Without spin–orbit coupling, which lowers free atoms of Tl, Pb, Bi and Po, the cohesive energy is too high.", "The formation energy is relative to bcc Cs, fcc Pb, solid I₂ and F₂ molecules.", "Our list of phases has no other structure of this formula, so none was compared.", "Without spin–orbit coupling, the gap in r²SCAN of a halide of Tl or Pb is typically about 10% too narrow.", "With spin–orbit coupling a gap in r²SCAN is usually too narrow, so it needn't be nearer the real one than the gap without."], "structure": {"cell": {"a": 4.19, "c": 10.954}, "sites": [["Cs", "1a", 0, 0, 0], ["Pb", "2h", 0.5, 0.5, 0.2993], ["I", "1b", 0, 0, 0.5], ["F", "4i", 0, 0.5, 0.1959]], "relaxed_in": "r²SCAN", "before_relaxation": {"source": "a calculated one from the Alexandria database", "space_group": "P4/mmm", "cell": {"a": 4.253, "c": 11.038}, "sites": [["Cs", "1a", 0, 0, 0], ["Pb", "2h", 0.5, 0.5, 0.299], ["I", "1b", 0, 0, 0.5], ["F", "4i", 0, 0.5, 0.1959]]}}, "values": {"formation_energy_eV_per_atom": -2.328, "energy_above_hull_meV_per_atom": 35, "cohesive_energy_eV_per_atom": 3.71, "band_gap_eV": 2.68, "gap_is_direct": false, "least_direct_gap_eV": 3.03, "density_g_per_cm3": 6.48, "volume_Å3_per_atom": 24.04, "magnetic_order": "none", "formation_energy_with_spin_orbit_eV_per_atom": -2.24, "band_gap_with_spin_orbit_eV": 2.31, "least_direct_gap_with_spin_orbit_eV": 2.45, "dimensions_of_bonding": 3, "is_polar": false, "nearest_neighbours_Å": {"Pb–F": 2.38, "Cs–F": 3.0, "Pb–I": 3.69}, "neighbours": {"Cs": "8 F at 3.00 Å", "Pb": "4 F at 2.38 Å and 4 I at 3.69 Å", "I": "8 Pb at 3.69 Å", "F": "2 Pb at 2.38 Å (123° apart) and 2 Cs at 3.00 Å"}, "lowest_mixture_of_other_formulas": [{"formula": "PbF2", "space_group": "Fm-3m", "share_of_atoms": 0.75, "formation_energy_eV_per_atom": -2.557, "structure_is_from": "the Materials Project"}, {"formula": "CsI", "space_group": "Pm-3m", "share_of_atoms": 0.25, "formation_energy_eV_per_atom": -1.78, "structure_is_from": "the Materials Project"}], "energy_above_that_mixture_meV_per_atom": 35}, "notes_on_the_results": {"notes": ["Through its 4 I and 4 F, Pb shares faces with 5 Pb, edges with 4 Pb, and corners with 8 Pb. That count leaves out Cs.", "No moments survive from a start with parallel spins.", "The band gap is indirect, from X to Γ. The least direct gap lies at Γ."]}, "run_times": {"relaxation_and_ground_state": ["The learned potential PET-MAD, first guess at the structure, which DFT may not use (8 atoms): 13 s on 4 vCPUs (AMD EPYC).", "r²SCAN single point, 2 runs (8 atoms): 8 s (32 k-points) and 23 s (64 k-points, spin-polarised) on 4 vCPUs (Intel Xeon).", "r²SCAN relaxation, 2 runs (8 atoms): 31 s (196 k-points, 2 steps) and 36 s (64 k-points, 6 steps) on 4 vCPUs (Intel Xeon).", "r²SCAN single point with band energies, 2 runs (8 atoms, 64 k-points): 13 s (bands at 17 k-points) and 16 s (bands at 41 k-points) on 4 vCPUs (Intel Xeon).", "r²SCAN+SOC single point with band energies (8 atoms, 32 k-points, bands at 10 k-points): 19 s on 4 vCPUs (Intel Xeon).", "r²SCAN+SOC single point with band energies (8 atoms, 32 k-points, with a search for the band edges over many further k-points): 9 s on 16 vCPUs (Intel Xeon).", "Together these used 13 vCPU-minutes."]}}